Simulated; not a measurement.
{"formula": "OsB2", "space_group": "Pmmn", "property": "the elastic constants, and the bulk, shear and Young's moduli", "method": {"name": "small strains, starting from the crystal as relaxed in revTPSS", "program": "VASP 6.6.1", "run_in": "revTPSS", "as_run": ["VASP strained the relaxed crystal, in revTPSS."], "in_general": "The cell is strained slightly along each independent direction, its atoms are relaxed, and the elastic constants are read from the stresses, in the ground state's own method and magnetic order. The moduli are Hill's means for a dense polycrystal at 0 K. They say how a perfect crystal gives at first, and nothing of when it yields or breaks. Our DFT code, VASP or ABINIT gives the forces and stresses, and our own scripts fit the constants to them. Outside our DFT code they also relax the atoms, and they correct VASP's stress for its cutoff."}, "notes": ["VASP strained the relaxed crystal, in revTPSS."], "values": {"bulk_modulus_in_GPa": 335, "shear_modulus_in_GPa": 180, "Young's_modulus_in_GPa": 459}, "structure": {"origin_choice": 2, "cell": {"a": 2.853, "b": 4.662, "c": 4.072}, "sites": [["Os", "2a", 0.25, 0.25, 0.1527], ["B", "4e", 0.25, 0.0564, 0.6374]], "relaxed_in": "revTPSS", "starting_structure": "a measured one from the Crystallography Open Database"}, "notes_on_the_results": {"notes": ["Elastic constants in GPa (atoms relaxed under strains of about 2%, x along a and y in the plane of a and b): C₁₁ = 579, C₁₂ = 195, C₁₃ = 133, C₂₂ = 599, C₂₃ = 194, C₃₃ = 814, C₄₄ = 220, C₅₅ = 79.9, C₆₆ = 199.", "A polycrystal, by Hill's mean: bulk modulus 335 GPa, shear modulus 180 GPa, Young's modulus 459 GPa, Poisson's ratio 0.27."]}, "run_times": {"this_calculation": ["The learned potential PET-OMat, finite-difference Hessian to precondition DFT's relaxation, 6 runs (6 atoms): 8 to 10 s each on 4 vCPUs (AMD EPYC), summing to 54 s.", "VASP, revTPSS relaxation in a fixed cell for the elastic constants, 6 runs (6 atoms, 6,120 k-points): from 8.9 min (4 steps) to 15 min (5 steps) on 32 vCPUs, summing to 68 min.", "Together these used 36 vCPU-hours."]}}